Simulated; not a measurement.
{"formula": "Ba8Ag2Zn", "space_group": "C2/m", "property": "relaxed structure and formation energy", "method": {"name": "r²SCAN", "program": "dft", "known_error": "On alloys and other crystals with few anions or none in our tests, it missed measured formation enthalpies by 0.05 eV per atom and volumes by 1.5% on average. Its competing phases and elements may have used any of our builds. Put on one zero, their energies agreed within 0.13 meV per atom in nine of ten, but about one magnetic run in fifty ended in another state."}, "notes": ["A learned potential took the relaxation's first steps, and DFT finished it. No distortion of lower symmetry was looked for, except any that an order of spins or orbitals brings, so the crystal may be unstable against one.", "The hull is built from a list of measured and predicted phases of these elements, in the same method. Most of those were relaxed by a learned potential and then loosely by DFT, which in a few left the potential's cell as it was.", "In our tests the cohesive energies of 22 transition metals missed by 0.4 eV per atom on average, and a compound carries its elements' errors in proportion.", "The states at the Fermi level are averaged over about 0.1 eV.", "A label such as Ba1 counts that element's sites, in the structure's order.", "The formation energy is relative to bcc Ba, fcc Ag and hcp Zn.", "Our list of phases has no other structure of this formula, so none was compared.", "r²SCAN can give a metal moments that are too large, or that the real one lacks, and can choose the wrong order."], "values": {"formation_energy_eV_per_atom": -0.09, "energy_above_hull_meV_per_atom": 47, "cohesive_energy_eV_per_atom": 2.23, "band_gap_eV": 0.0, "states_at_fermi_level_per_eV_per_atom": 0.84, "unenhanced_sommerfeld_coefficient_mJ_per_K2_per_mol_of_atoms": 1.97, "density_g_per_cm3": 4.56, "volume_Å3_per_atom": 45.66, "magnetic_order": "ferromagnetic", "kind_of_order_is_decided_in_this_method": true, "net_moment_μB_per_formula_unit": 0.68, "dimensions_of_bonding": 3, "is_polar": false, "nearest_neighbours_Å": {"Ba–Ag": 3.39, "Ba–Zn": 3.52}, "neighbours": {"Ba1": "1 Zn at 3.54 Å, 10 Ba at 4.17 to 4.55 Å and 2 Ag at 4.21 Å", "Ba2": "3 Ag (1 at 3.42 and 2 at 3.63 Å), 1 Zn at 3.62 Å and 7 Ba at 4.00 to 4.38 Å", "Ba3": "3 Ag (1 at 3.39 and 2 at 3.70 Å) and 8 Ba at 4.06 to 4.35 Å", "Ba4": "1 Ag at 3.49 Å, 2 Zn at 3.52 Å and 7 Ba at 3.89 to 4.55 Å", "Ag": "9 Ba (7 at 3.39 to 3.70 and 2 at 4.21 Å)", "Zn": "8 Ba (4 at 3.52, 2 at 3.54 and 2 at 3.62 Å) [cube]"}, "lowest_mixture_of_other_formulas": [{"formula": "BaAg", "space_group": "Pnma", "share_of_atoms": 0.364, "formation_energy_eV_per_atom": -0.267, "structure_is_from": "the Materials Project"}, {"formula": "Ba", "share_of_atoms": 0.364}, {"formula": "Ba2Zn", "space_group": "I4/mmm", "share_of_atoms": 0.273, "formation_energy_eV_per_atom": -0.149, "structure_is_from": "the Materials Project"}], "energy_above_that_mixture_meV_per_atom": 47}, "structure": {"cell": {"a": 21.678, "b": 5.868, "c": 8.102, "beta": 102.96}, "sites": [["Ba", "4i", 0.0872, 0, 0.4258], ["Ba", "4i", 0.1643, 0, 0.974], ["Ba", "4i", 0.288, 0, 0.6649], ["Ba", "4i", 0.4596, 0, 0.1916], ["Ag", "4i", 0.3065, 0, 0.2607], ["Zn", "2a", 0, 0, 0]], "relaxed_in": "r²SCAN", "before_relaxation": {"source": "a calculated one from the Alexandria database", "space_group": "C2/m", "cell": {"a": 21.495, "b": 5.865, "c": 8.223, "beta": 105.14}, "sites": [["Ba", "4i", 0.09, 0, 0.437], ["Ba", "4i", 0.1652, 0, 0.9708], ["Ba", "4i", 0.2918, 0, 0.6724], ["Ba", "4i", 0.465, 0, 0.1986], ["Ag", "4i", 0.3112, 0, 0.2748], ["Zn", "2a", 0, 0, 0]]}}, "run_times": {"relaxation_and_ground_state": ["The learned potential PET-MAD, first guess at the structure, which DFT may not use (11 atoms): 13 s on 4 vCPUs (AMD EPYC).", "r²SCAN single point, 2 runs (11 atoms): 20 s (72 k-points, light settings) and 56 s (24 k-points, spin-polarised) on 4 vCPUs (AMD EPYC).", "r²SCAN single point, 10 runs (spin-polarised): from 27 s (11 atoms, 72 k-points, light settings) to 13 min (44 atoms, 24 k-points, light settings) on 16 vCPUs (AMD EPYC), summing to 24 min.", "r²SCAN relaxation, 8 runs (spin-polarised): from 74 s (11 atoms, 200 k-points, 2 steps) to 10 min (44 atoms, 24 k-points, 6 steps) on 16 vCPUs (AMD EPYC), summing to 29 min.", "r²SCAN single point with band energies (11 atoms, 192 k-points, bands at 274 k-points, spin-polarised): 2.2 min on 16 vCPUs (AMD EPYC).", "Together these used 15 vCPU-hours."]}}